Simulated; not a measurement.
{"formula": "Sr2BiFeO6", "space_group": "P2_1/c", "property": "infrared spectrum", "method": {"name": "r²SCAN+U (U = 2.5 eV on Fe), from the harmonic vibrations at Γ and the Born charges, with those charges from Berry phases, and with the electronic permittivity in HSE06", "program": "dft", "known_error": "In our tests of r²SCAN on 200 measured infrared and Raman lines of 41 crystals, half of the frequencies were within 1.6% and nine in ten within 7%, soft ones worst, but no intensity was compared with a measurement; none of those tests was on a magnet."}, "notes": ["In our tests HSE06's electronic permittivity was 5% below the measured one in MnO, and 7 to 25% below PBEsol+U's in four oxides.", "By symmetry, the optical modes are 12Ag + 12Bg, seen in Raman spectra alone; and 17Au + 16Bu, seen in infrared spectra alone.", "Only a few kinds of bond are examined in naming a mode's motion, so it may also stretch others.", "The lines are at their harmonic, transverse frequencies. Stability away from Γ wasn't calculated. Intensities are areas, averaged over directions and for a mole of the formula as it's written. A relative one has the largest as 100, and is null where symmetry forbids the line. Brackets give the direction of the field that is absorbed. Only the main shares of the kinetic energy are given.", "The values leave out spin–orbit coupling.", "The remaining notes are on the crystal's structure and ground state.", "In our tests on oxides, the gap in r²SCAN with a U missed measured ones by 0.5 eV on average, and was about as often too wide as too narrow.", "r²SCAN+U can choose the wrong magnetic order, or give one to a crystal that really has none."], "caution": "Some of these results are doubtful; see the notes after them.", "values": {"infrared_active_lines": 33, "strongest_line_cm-1": 524, "its_intensity_km_per_mol": 1034, "total_intensity_km_per_mol": 9366, "highest_polar_longitudinal_frequency_cm-1": 648, "lines": [{"frequency_cm-1": 86, "symmetry": "Au (∥ b)", "relative_intensity": 2, "raman_active": false, "kinetic_energy": "Sr 48%, Bi 39%"}, {"frequency_cm-1": 91, "symmetry": "Bu (⊥ b)", "relative_intensity": 2, "raman_active": false, "kinetic_energy": "Sr 48%, Bi 45%"}, {"frequency_cm-1": 94, "symmetry": "Ag", "relative_intensity": null, "raman_active": true, "kinetic_energy": "Sr 79%, O 21%"}, {"frequency_cm-1": 107, "symmetry": "Au (∥ b)", "relative_intensity": 0, "raman_active": false, "kinetic_energy": "Sr 83%"}, {"frequency_cm-1": 113, "symmetry": "Bg", "relative_intensity": null, "raman_active": true, "kinetic_energy": "Sr 94%"}, {"frequency_cm-1": 116, "symmetry": "Ag", "relative_intensity": null, "raman_active": true, "kinetic_energy": "O 52%, Sr 48%"}, {"frequency_cm-1": 125, "symmetry": "Bu (⊥ b)", "relative_intensity": 3, "raman_active": false, "kinetic_energy": "Sr 36%, Bi 27%, Fe 25%"}, {"frequency_cm-1": 128, "symmetry": "Au (∥ b)", "relative_intensity": 9, "raman_active": false, "kinetic_energy": "Sr 45%, Bi 23%, Fe 21%"}, {"frequency_cm-1": 129, "symmetry": "Bg", "relative_intensity": null, "raman_active": true, "kinetic_energy": "O 68%, Sr 32%"}, {"frequency_cm-1": 132, "symmetry": "Bg", "relative_intensity": null, "raman_active": true, "kinetic_energy": "O 79%, Sr 21%"}, {"frequency_cm-1": 134, "symmetry": "Au (∥ b)", "relative_intensity": 0, "raman_active": false, "kinetic_energy": "Bi 81%"}, {"frequency_cm-1": 138, "symmetry": "Bu (⊥ b)", "relative_intensity": 20, "raman_active": false, "kinetic_energy": "Sr 62%, Bi 21%"}, {"frequency_cm-1": 138, "symmetry": "Ag", "relative_intensity": null, "raman_active": true, "kinetic_energy": "Sr 97%"}, {"frequency_cm-1": 145, "symmetry": "Au (∥ b)", "relative_intensity": 11, "raman_active": false, "kinetic_energy": "Sr 62%, Bi 18%"}, {"frequency_cm-1": 149, "symmetry": "Bg", "relative_intensity": null, "raman_active": true, "kinetic_energy": "Sr 71%, O 29%"}, {"frequency_cm-1": 150, "symmetry": "Bu (⊥ b)", "relative_intensity": 10, "raman_active": false, "kinetic_energy": "Sr 60%, Bi 22%"}, {"frequency_cm-1": 161, "symmetry": "Bg", "relative_intensity": null, "raman_active": true, "kinetic_energy": "Sr 71%, O 29%"}, {"frequency_cm-1": 171, "symmetry": "Ag", "relative_intensity": null, "raman_active": true, "kinetic_energy": "Sr 67%, O 33%"}, {"frequency_cm-1": 203, "symmetry": "Au (∥ b)", "relative_intensity": 25, "raman_active": false, "kinetic_energy": "Fe 49%, O 42%"}, {"frequency_cm-1": 211, "symmetry": "Au (∥ b)", "relative_intensity": 2, "raman_active": false, "kinetic_energy": "O 88%"}, {"frequency_cm-1": 214, "symmetry": "Bu (⊥ b)", "relative_intensity": 9, "raman_active": false, "kinetic_energy": "O 53%, Fe 28%"}, {"frequency_cm-1": 218, "symmetry": "Au (∥ b)", "relative_intensity": 49, "raman_active": false, "kinetic_energy": "O 83%"}, {"frequency_cm-1": 218, "symmetry": "Bu (⊥ b)", "relative_intensity": 86, "raman_active": false, "kinetic_energy": "O 68%, Bi 19%"}, {"frequency_cm-1": 221, "symmetry": "Bu (⊥ b)", "relative_intensity": 83, "raman_active": false, "kinetic_energy": "O 73%"}, {"frequency_cm-1": 227, "symmetry": "Ag", "relative_intensity": null, "raman_active": true, "kinetic_energy": "O 96%"}, {"frequency_cm-1": 251, "symmetry": "Bu (⊥ b)", "relative_intensity": 28, "raman_active": false, "kinetic_energy": "Fe 57%, O 27%"}, {"frequency_cm-1": 253, "symmetry": "Au (∥ b)", "relative_intensity": 85, "raman_active": false, "kinetic_energy": "O 62%, Fe 28%"}, {"frequency_cm-1": 255, "symmetry": "Au (∥ b)", "relative_intensity": 12, "raman_active": false, "kinetic_energy": "Fe 48%, O 26%, Sr 16%"}, {"frequency_cm-1": 257, "symmetry": "Ag", "relative_intensity": null, "raman_active": true, "kinetic_energy": "O 97%"}, {"frequency_cm-1": 261, "symmetry": "Au (∥ b)", "relative_intensity": 0, "raman_active": false, "kinetic_energy": "Fe 53%, O 24%, Bi 21%"}, {"frequency_cm-1": 262, "symmetry": "Bu (⊥ b)", "relative_intensity": 27, "raman_active": false, "kinetic_energy": "Fe 53%, O 37%"}, {"frequency_cm-1": 269, "symmetry": "Ag", "relative_intensity": null, "raman_active": true, "kinetic_energy": "O 97%"}, {"frequency_cm-1": 292, "symmetry": "Bg", "relative_intensity": null, "raman_active": true, "kinetic_energy": "O 94%"}, {"frequency_cm-1": 295, "symmetry": "Au (∥ b)", "relative_intensity": 0, "raman_active": false, "kinetic_energy": "O 75%"}, {"frequency_cm-1": 297, "symmetry": "Bu (⊥ b)", "relative_intensity": 60, "raman_active": false, "kinetic_energy": "O 62%, Fe 24%"}, {"frequency_cm-1": 303, "symmetry": "Bu (⊥ b)", "relative_intensity": 65, "raman_active": false, "kinetic_energy": "O 62%, Fe 23%"}, {"frequency_cm-1": 311, "symmetry": "Bg", "relative_intensity": null, "raman_active": true, "kinetic_energy": "O 97%"}, {"frequency_cm-1": 314, "symmetry": "Bu (⊥ b)", "relative_intensity": 24, "raman_active": false, "kinetic_energy": "O 72%, Fe 19%"}, {"frequency_cm-1": 338, "symmetry": "Bu (⊥ b)", "relative_intensity": 0, "raman_active": false, "kinetic_energy": "O 76%"}, {"frequency_cm-1": 358, "symmetry": "Bg", "relative_intensity": null, "raman_active": true, "kinetic_energy": "O 99%"}, {"frequency_cm-1": 359, "symmetry": "Au (∥ b)", "relative_intensity": 1, "raman_active": false, "kinetic_energy": "O 75%, Fe 17%"}, {"frequency_cm-1": 373, "symmetry": "Ag", "relative_intensity": null, "raman_active": true, "kinetic_energy": "O 100%"}, {"frequency_cm-1": 378, "symmetry": "Ag", "relative_intensity": null, "raman_active": true, "kinetic_energy": "O 100%"}, {"frequency_cm-1": 404, "symmetry": "Bg", "relative_intensity": null, "raman_active": true, "kinetic_energy": "O 100%"}, {"frequency_cm-1": 420, "symmetry": "Au (∥ b)", "relative_intensity": 5, "raman_active": false, "kinetic_energy": "O 78%, Fe 17%"}, {"frequency_cm-1": 460, "symmetry": "Ag", "relative_intensity": null, "raman_active": true, "kinetic_energy": "O 100%", "motion": "stretches Bi–O and Fe–O"}, {"frequency_cm-1": 460, "symmetry": "Bg", "relative_intensity": null, "raman_active": true, "kinetic_energy": "O 100%", "motion": "stretches Bi–O"}, {"frequency_cm-1": 464, "symmetry": "Ag", "relative_intensity": null, "raman_active": true, "kinetic_energy": "O 100%", "motion": "stretches Bi–O and Fe–O"}, {"frequency_cm-1": 521, "symmetry": "Bu (⊥ b)", "relative_intensity": 2, "raman_active": false, "kinetic_energy": "O 97%", "motion": "stretches Bi–O and Fe–O"}, {"frequency_cm-1": 524, "symmetry": "Au (∥ b)", "relative_intensity": 100, "raman_active": false, "kinetic_energy": "O 97%", "motion": "stretches Bi–O and Fe–O"}, {"frequency_cm-1": 530, "symmetry": "Au (∥ b)", "relative_intensity": 1, "raman_active": false, "kinetic_energy": "O 96%", "motion": "stretches Bi–O and Fe–O"}, {"frequency_cm-1": 535, "symmetry": "Au (∥ b)", "relative_intensity": 3, "raman_active": false, "kinetic_energy": "O 97%", "motion": "stretches Bi–O and Fe–O"}, {"frequency_cm-1": 539, "symmetry": "Bu (⊥ b)", "relative_intensity": 95, "raman_active": false, "kinetic_energy": "O 97%", "motion": "stretches Bi–O and Fe–O"}, {"frequency_cm-1": 543, "symmetry": "Bu (⊥ b)", "relative_intensity": 85, "raman_active": false, "kinetic_energy": "O 97%", "motion": "stretches Bi–O and Fe–O"}, {"frequency_cm-1": 586, "symmetry": "Bg", "relative_intensity": null, "raman_active": true, "kinetic_energy": "O 99%", "motion": "stretches Bi–O and Fe–O"}, {"frequency_cm-1": 632, "symmetry": "Ag", "relative_intensity": null, "raman_active": true, "kinetic_energy": "O 100%", "motion": "stretches Bi–O and Fe–O"}, {"frequency_cm-1": 663, "symmetry": "Bg", "relative_intensity": null, "raman_active": true, "kinetic_energy": "O 100%", "motion": "stretches Bi–O and Fe–O"}]}, "structure": {"cell": {"a": 5.726, "b": 5.735, "c": 9.886, "beta": 125.24}, "sites": [["Sr", "4e", 0.2567, 0.0287, 0.7507], ["Bi", "2a", 0, 0, 0], ["Fe", "2d", 0.5, 0, 0.5], ["O", "4e", 0.1898, 0.013, 0.2559], ["O", "4e", 0.2571, 0.7122, 0.0349], ["O", "4e", 0.3237, 0.2223, 0.0354]], "relaxed_in": "r²SCAN+U (U = 2.5 eV on Fe)", "starting_structure": "a calculated one from the Alexandria database"}, "ground_state": {"method": "r²SCAN+U", "program": "dft", "energy_above_hull_meV_per_atom": 0, "magnetic_order": "antiferromagnetic"}, "notes_on_the_results": {"notes": ["The second strongest line, at 539 cm⁻¹, is 95% as strong as the strongest, so a small error could make them change places.", "The Born charges, as means over directions and each element's atoms, are 2.49 for Sr, 5.17 for Bi, 4.60 for Fe and −2.46 for O. A line's dipole needn't follow from the mean Born charges, since their principal values run from −3.71 to −1.75 for O."]}, "run_times": {"this_property": ["r²SCAN+U finite-difference Γ-point phonons with their ground state (20 atoms, 96 k-points, spin-polarised): 17 min on 16 vCPUs (AMD EPYC).", "r²SCAN+U single point with Berry-phase polarisation, 31 runs (20 atoms, 245 k-points, spin-polarised): 45 to 93 s each on 16 vCPUs, summing to 34 min.", "HSE06 single point (20 atoms, 36 k-points, spin-polarised): 48 s on 16 vCPUs (AMD EPYC).", "HSE06 DFPT permittivity and Born charges with their ground state (20 atoms, 36 k-points, further k-points of its own for the field's response, spin-polarised): 13 min on 32 vCPUs (AMD EPYC).", "Together these used 21 vCPU-hours."]}}